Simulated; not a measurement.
{"formula": "ScPSe2S2", "space_group": "P-1", "property": "band gap under pressure", "method": {"name": "r²SCAN+rVV10, from cells of slightly less and more volume with the shape and atoms relaxed, at 0 K", "program": "dft", "known_error": "In our tests of r²SCAN on nine mostly stiff crystals without moments, the gap's dE/d ln V was on average 1.0 eV from the measured one and its dE/dP 7 meV per GPa, though a soft crystal's error per GPa can be many times that."}, "notes": ["Its molecules, chains or layers are only weakly bound to one another, so the modulus, and any slope per GPa, is rough.", "The remaining notes are on the crystal's structure and ground state.", "The gap in r²SCAN+rVV10 is typically 20 to 30% too narrow, by our tests."], "values": {"gap_slope_with_pressure_meV_per_GPa": -89.0, "gap_slope_with_log_volume_eV": 1.93, "least_direct_gap_slope_with_log_volume_eV": 2.26, "hydrostatic_bulk_modulus_GPa": 21.7}, "structure": {"cell": {"a": 6.315, "b": 6.534, "c": 6.83, "alpha": 87.11, "beta": 87.93, "gamma": 82.98}, "sites": [["Sc", "2i", 0.199, 0.203, 0.0612], ["P", "2i", 0.3037, 0.7568, 0.8074], ["Se", "2i", 0.3979, 0.7787, 0.1143], ["Se", "2i", 0.412, 0.2663, 0.3808], ["S", "2i", 0.0861, 0.0143, 0.7511], ["S", "2i", 0.1104, 0.5284, 0.7819]], "relaxed_in": "r²SCAN+rVV10", "starting_structure": "a calculated one from the Open Quantum Materials Database"}, "ground_state": {"method": "r²SCAN+rVV10", "program": "dft", "energy_above_hull_meV_per_atom": 6, "band_gap_eV": 1.36, "magnetic_order": "none"}, "notes_on_the_results": {"notes": ["With 2% less and more volume (steps of 0.02 in ln V), and the shape and atoms relaxed, the pressure changes by +0.47 and −0.39 GPa, which is a bulk modulus of 21.7 GPa. Each 1% of volume changes a by 0.19%, b by 0.24% and c by 0.59%, and the angles too.", "The r²SCAN+rVV10 gap changes by −39 meV when squeezed and by +38 meV when stretched, so dE/d ln V is 1.93 eV and dE/dP is −89.0 meV per GPa.", "The least direct gap changes by −45 meV when squeezed and by +45 meV when stretched, so its dE/d ln V is 2.26 eV and its dE/dP is −104.2 meV per GPa."]}, "run_times": {"this_property": ["r²SCAN+rVV10 relaxation in a fixed cell, 11 runs (12 atoms, 144 k-points): from 15 s (4 steps) to 72 s (6 steps) on 16 vCPUs (Intel Xeon), summing to 7.6 min.", "r²SCAN+rVV10 single point with band energies, 3 runs (12 atoms, 36 k-points, bands at 90 k-points): 10 to 18 s each on 16 vCPUs (Intel Xeon), summing to 43 s.", "Together these used 2.2 vCPU-hours."]}}